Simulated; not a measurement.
{"formula": "Zn2VO(PO4)2", "space_group": "I4cm", "property": "effective masses", "method": {"name": "r²SCAN+U without spin–orbit coupling or phonons, as the bare bands' conductivity masses, averaged over each edge's carriers at 300 K", "program": "The DFT code and BoltzTraP2 26.3.1"}, "notes": ["A carrier's mass is the harmonic mean over directions.", "The distance to the next band is the least at one k-point, among the states within 0.1 eV of the edge.", "The moments are held in their order, which a real crystal may have lost at 300 K. Another order, even of nearly the same energy, can halve or double a heavy mass.", "Values are capped at 50 mₑ. A heavier mass is only rough, and the interpolation's noise can make it far too light.", "These masses can depend strongly on the U, and with the same U two codes differed by a quarter in one of our tests. Real carriers in such a crystal may hop as small polarons, which are left out.", "Coordinates of k are in the reciprocal axes of the conventional cell.", "The remaining notes are on the crystal's structure and ground state.", "r²SCAN+U can choose the wrong magnetic order, or give one to a crystal that really has none.", "A U can give moments to a compound with one d electron that really has none, as it does the metal SrVO₃, and VO₂, whose ions really pair."], "caution": "Some of these results are doubtful; see the notes after them.", "structure": {"cell": {"a": 8.91, "c": 9.07}, "sites": [["Zn", "8c", 0.1182, 0.6182, 0], ["V", "4a", 0, 0, 0.164], ["P", "8c", 0.1937, 0.6937, 0.6448], ["O", "4a", 0, 0, 0.3382], ["O", "8c", 0.105, 0.605, 0.5275], ["O", "8c", 0.1493, 0.6493, 0.797], ["O", "16d", 0.1354, 0.173, 0.6121]], "relaxed_in": "r²SCAN+U (U = 1 eV on V)", "starting_structure": "a measured one from the Crystallography Open Database"}, "values": {"electron_mass_mₑ": 18, "electron_masses_by_direction_mₑ": {"in the ab plane": 19, "along c": 16}, "electron_density_of_states_mass_mₑ": 20, "effective_density_of_conduction_states_at_300_K_per_cm3": 2.3e+21, "conduction_bottom_at": "zone-boundary point k = (0.5, 0.5, 0)", "distance_to_the_next_conduction_band_of_its_spin_eV": 0.0, "hole_mass_mₑ": "over 50", "hole_masses_by_direction_mₑ": {"in the ab plane": "over 50", "along c": "over 50"}, "hole_density_of_states_mass_mₑ": 31, "effective_density_of_valence_states_at_300_K_per_cm3": 4.3e+21, "valence_top_at": "zone-boundary point k = (0.5, 0, 0.5)", "distance_to_the_next_valence_band_of_its_spin_eV": 1.2}, "ground_state": {"method": "r²SCAN+U", "program": "dft", "energy_above_hull_meV_per_atom": 5, "magnetic_order": "antiferromagnetic"}, "notes_on_the_results": {"notes": ["The valence band comes within 0.02 eV of its top at the zone-boundary point k = (0.5, 0.5, 0) too.", "Holes, whose edge lies at the zone-boundary point k = (0.5, 0, 0.5): 210 mₑ in the ab plane and 1400 along c, with a harmonic mean of 290. Their band comes within 0.02 eV of that edge at the zone-boundary point k = (0.5, 0.5, 0), where the gap counts as direct. Their density-of-states mass, with all bands and valleys, is 30.8 mₑ. At the edge's own wavevector, the next band of its spin lies 1.32 eV lower. Among the states within 0.1 eV of the edge, that vertical distance falls to about 1.20 eV.", "HSE06 puts a band edge in another valley, so the masses may differ from these."], "on_the_method": {"known_error": "We have no test on magnets or on bands as narrow as its electrons' and holes', whose masses depend strongly on the functional and the U, and whose real carriers often hop as small polarons."}}, "run_times": {"this_property": ["r²SCAN+U single point with band energies, 5 runs (28 atoms, 5×5×5 k-mesh, spin-polarised): from 21 s (bands at 1 k-point) to 2.1 min (bands at 320 k-points) on 16 vCPUs (AMD EPYC), summing to 5.9 min.", "BoltzTraP2, band interpolation and Boltzmann transport (28 atoms, 6 bands, 104 irreducible k-points): 4 s on 4 vCPUs (AMD EPYC).", "Together these used 94 vCPU-minutes."]}}